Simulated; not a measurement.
{"formula": "ThGeN", "space_group": "P2_1/m", "property": "plasma frequency and Fermi velocity", "method": {"name": "r²SCAN", "program": "The DFT code and BoltzTraP2 26.3.1", "known_error": "In our tests on 28 metals, its plasma frequencies missed the measured ones by 13% in the median and were mostly too high, most of all in the magnets Fe and FeSn, at 1.7 and 2.6 times the measured."}, "notes": ["BoltzTraP2 interpolated the bands from 460 irreducible k-points. The sums over the Fermi surface are at 300 K, without spin–orbit coupling. The plasma frequency is Drude's, unscreened. All electrons are taken to have one mean free path λ, which isn't calculated. Correlations that make electrons heavier are left out."], "structure": {"cell": {"a": 4.163, "b": 4.07, "c": 7.51, "beta": 105.42}, "sites": [["Th", "2e", 0.1742, 0.25, 0.3433], ["Ge", "2e", 0.4259, 0.25, 0.9085], ["N", "2e", 0.747, 0.25, 0.4966]], "relaxed_in": "r²SCAN", "starting_structure": "a calculated one from the Alexandria database"}, "values": {"plasma_frequency_eV": 3.54, "rms_fermi_velocity_1e5_m_per_s": 5.24, "resistivity_times_mean_free_path_1e-16_ohm_m2": 23.2, "lowest_plasma_frequency_eV": 1.9, "highest_plasma_frequency_eV": 4.9, "resistivity_times_mean_free_path_along_best_axis_1e-16_ohm_m2": 12.6, "resistivity_times_mean_free_path_along_worst_axis_1e-16_ohm_m2": 57.4}, "ground_state": {"method": "r²SCAN", "program": "dft", "energy_above_hull_meV_per_atom": 0, "magnetic_order": "none"}, "notes_on_the_results": {"notes": ["The plasma frequency is 4.90 eV along b, 3.17 at 5° from a and 1.90 at 5° from the normal to the ab plane, with a root mean square of 3.54. On their own k-mesh, these sums have 0.36 states per eV and atom at the Fermi level.", "The resistivity times λ is 12.6 × 10⁻¹⁶ Ω m² along b, 30.9 normal to the bc plane and 57.4 along c, with a harmonic mean of 23.2."]}, "run_times": {"this_property": ["r²SCAN single point with band energies (6 atoms, 336 k-points, bands at 176 k-points): 44 s on 4 vCPUs (Intel Xeon).", "r²SCAN single point with band energies, 2 runs (6 atoms, 336 k-points): 19 s (bands at 460 k-points) and 19 s (bands at 320 k-points) on 16 vCPUs (Intel Xeon).", "BoltzTraP2, band interpolation and Boltzmann transport, 2 runs (6 atoms, 3 bands): 4 s (176 irreducible k-points) and 4 s (460 irreducible k-points) on 4 vCPUs (AMD EPYC).", "Together these used 14 vCPU-minutes."]}}